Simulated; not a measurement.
{"formula": "CsTlY2Se4", "space_group": "P-6m2", "property": "effective masses", "method": {"name": "r²SCAN+rVV10 without spin–orbit coupling or phonons, as the bare bands' conductivity masses, averaged over each edge's carriers at 300 K", "program": "The DFT code and BoltzTraP2 26.3.1", "known_error": "In our tests against HSE06 with spin–orbit coupling, r²SCAN's mean masses were 8% off for the electrons of 12 semiconductors and 13% off for the holes of nine, which were mostly too light."}, "notes": ["A carrier's mass is the harmonic mean over directions.", "The distance to the next band is the least at one k-point, among the states within 0.1 eV of the edge.", "Spin–orbit coupling on its heavy atoms can change the masses markedly.", "The remaining notes are on the crystal's structure and ground state.", "The gap in r²SCAN+rVV10 is typically 20 to 30% too narrow, by our tests."], "values": {"electron_mass_mₑ": 0.74, "electron_masses_by_direction_mₑ": {"in the ab plane": 0.5, "along c": 24}, "electron_density_of_states_mass_mₑ": 2.4, "effective_density_of_conduction_states_at_300_K_per_cm3": 9.2e+19, "conduction_bottom_at": "M", "distance_to_the_next_conduction_band_eV": 0.24, "hole_mass_mₑ": 0.71, "hole_masses_by_direction_mₑ": {"in the ab plane": 1.3, "along c": 0.37}, "hole_density_of_states_mass_mₑ": 1.0, "effective_density_of_valence_states_at_300_K_per_cm3": 2.6e+19, "valence_top_at": "A", "distance_to_the_next_valence_band_eV": 0.43}, "structure": {"cell": {"a": 4.172, "c": 16.018}, "sites": [["Cs", "1a", 0, 0, 0], ["Tl", "1d", "1/3", "2/3", 0.5], ["Y", "2i", "2/3", "1/3", 0.2606], ["Se", "2g", 0, 0, 0.3588], ["Se", "2h", "1/3", "2/3", 0.1624]], "relaxed_in": "r²SCAN+rVV10", "starting_structure": "a calculated one from the Open Quantum Materials Database"}, "ground_state": {"method": "r²SCAN+rVV10", "program": "dft", "energy_above_hull_meV_per_atom": 1, "magnetic_order": "none"}, "run_times": {"this_property": ["r²SCAN+rVV10 single point with band energies (8 atoms, 72 k-points, bands at 28 k-points): 21 s on 4 vCPUs (Intel Xeon).", "r²SCAN+rVV10 single point with band energies, 4 runs (8 atoms, 72 k-points): from 15 s (bands at 174 k-points) to 29 s (bands at 320 k-points) on 16 vCPUs (Intel Xeon), summing to 89 s.", "BoltzTraP2, band interpolation and Boltzmann transport (8 atoms, 4 bands, 270 irreducible k-points): 3 s on 4 vCPUs (AMD EPYC).", "Together these used 25 vCPU-minutes."]}}